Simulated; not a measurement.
{"fragment": "BOC(CF3)(CHC(CF3)(O))", "formula": "BC5HO2F6", "face": "Rh(100)", "about": "Part of a network of reactions for the thermal atomic layer deposition of Rh on itself. The slab was cut from the crystal at rev-vdW-DF2's lattice (a = 3.811 Å), and is 7.6 Å thick, with its lowest 60% of atoms held. In rev-vdW-DF2 its surface energy is 14% above that of the lowest face that was tried, (111). In rev-vdW-DF2's tests of this slab with Cl, CO and an adatom, a finer k-mesh than the energies' moved an energy of adsorption by up to 0.01 eV (0.6%), a wider cell (where the site was the same) by 0.007 eV (0.4%), and more held layers by 0.02 eV (1.1%), where the percentages are of those energies' mean size.", "method": "Plane-wave PAW DFT. rev-vdW-DF2 made the structures and vibrations, from starts that learned potentials proposed, and r²SCAN+rVV10, optB88-vdW and RPBE are single points on those structures. optB88-vdW is close kin to rev-vdW-DF2, so their agreement shows little, and RPBE has no dispersion, so it binds large fragments too weakly. A star marks what is adsorbed. Each fragment is alone in its cell on a clean face, where a film that grows is crowded and rough. Energies are electronic, with no zero-point energy unless they say so. The slab is Rh125, with its lowest 75 atoms held, in a cell of 1.82 nm² by 25 Å, with a dipole correction. Its k-mesh is 2×2 shifted for structures and 3×3 shifted for energies, which are extrapolated from a Gaussian smearing of 0.2 eV. Each energy had a search for lower electronic states. rev-vdW-DF2's also tested for a magnet, and the other methods have spin only where it found one. Free molecules and solids were relaxed in rev-vdW-DF2 too, in cells and meshes of their own, and each method has one cutoff for them and the slab. Atoms count as bonded within 1.22 times the sum of their covalent radii plus 0.1 Å, and hollows of different stacking aren't told apart. Wavenumbers are with the slab held still, so by the reduced mass the stretch of a bond to one of its atoms is too low, by up to about half where that atom is much the lighter.", "search": "The learned potential PET-MAD relaxed 112 starts, which were made by docking it at random sites. It then tried 96 changes to the lowest. Another learned potential relaxed 144 more starts. DFT relaxed 4 of the proposed structures.", "known_errors": ["Against 9 binding energies of H, O and small molecules on Ru, Rh and Ir, derived from measurements, the mean absolute error was 0.33 eV (29% of the mean size) in rev-vdW-DF2, 0.49 (43%) in r²SCAN+rVV10, 0.33 (29%) in optB88-vdW and 0.29 (25%) in RPBE. In rev-vdW-DF2, all of them were too strong. RPBE's error is mostly that of NH₃ and two alkanes, which it binds too weakly or not at all. In rev-vdW-DF2, 7 differences between them of over 0.2 eV (0.61 on average) were 25% off, and 100% had the right sign. So rev-vdW-DF2 missed our pass mark (0.2 eV and 25%, with differences under 50% off and 85% right in sign). Trends between faces are barely tested. No measured case had a halogen, a precursor or a large ligand, or was on Mo or a compound.", "A random 75 early fragments were searched again, about three times as hard and from another seed. In rev-vdW-DF2 that found a state over 0.1 eV lower (3% of a mean formation energy) in 6 of them, by at most 0.8 eV. The larger ones among them had had about 50 to 65 starts on PET-MAD, where later ones have 112."], "first_starts_that_became_something_else_on_PET-MAD": {"BOC(CF2)(CHC(CF3)(O))* + F*": 6, "cyclo[BC(CF3)(O)CHC(CF3)O]*": 2, "BOC(CF)(CHC(CF3)(O))* + 2 F*": 1}, "formation_energy_eV": {"reaction": "BH3(g) + 2 H2O(g) + 5 CH4(g) + 6 HF(g) → BOC(CF3)(CHC(CF3)(O))* + 16 H2(g)", "rev-vdW-DF2": 5.41, "r²SCAN+rVV10": 5.51, "optB88-vdW": 5.29, "RPBE": 9.17, "range": "3.88 eV, 61% of their mean size (0.22 eV without RPBE)", "signs": "agree"}, "in_rev-vdW-DF2": {"bonded": "B to 4 Rh; C to 1 Rh (×2); C to 2 Rh; O to 2 Rh", "bonds_to_the_slab_Å": {"B1–Rh(s)": [2.13, 2.16, 2.24, 2.26], "C3–Rh(s)": [2.08], "C4–Rh(s)": [2.29, 2.48], "C6–Rh(s)": [2.21], "O7–Rh(s)": [2.07, 2.25]}, "own_bonds_Å": {"B1–O2": 1.4, "O2–C3": 1.41, "C3–C4": 1.45, "C4–C6": 1.45, "C6–O7": 1.36, "C6–C8": 1.54, "C8–F9": 1.36, "C8–F10": 1.36, "C8–F11": 1.35, "C3–C12": 1.53, "C12–F13": 1.36, "C12–F14": 1.35, "C12–F15": 1.35}, "bader_charge_e": -0.62, "bader_charges_e": {"B1": 0.89, "O2": -1.24, "C3": 0.44, "C4": -0.1, "C6": 0.53, "O7": -0.96, "C8": 1.75, "F9": -0.61, "F10": -0.64, "F11": -0.64, "C12": 1.75, "F13": -0.64, "F14": -0.64, "F15": -0.61}, "work_function_eV": {"clean": 5.37, "with_it": 5.61}, "d_band_centre_of_the_bonded_atoms_when_clean_eV": -1.69, "largest_move_of_a_slab_atom_Å": 0.24, "wavenumbers_cm-1": "43 53 57 64 68 77 113 150 179 218 225 253 292 319 336 361 368 392 413 423 441 486 510 546 559 602 635 678 724 750 782 876 959 988 1059 1066 1081 1088 1097 1166 1196 1217 1247 1400 3049", "poses_and_their_eV_above_it_on_the_structures_mesh": [["B to 4 Rh; C to 1 Rh (×2); C to 2 Rh; O to 2 Rh", 0.0], ["B to 4 Rh; C to 1 Rh (×2); C to 2 Rh; O to 1 Rh", 0.12], ["B to 4 Rh; C to 1 Rh (×3); O to 1 Rh", 0.44]], "structure_Å": "B1 0.00 0.00 1.16; O2 -0.27 -0.35 2.49; C3 -1.43 -1.12 2.26; C4 -1.42 -2.55 2.10; H5 -2.33 -3.04 2.46; C6 -0.27 -3.44 1.96; O7 0.96 -2.95 1.67; C8 -0.21 -4.53 3.04; F9 0.06 -3.97 4.25; F10 -1.39 -5.19 3.16; F11 0.76 -5.45 2.81; C12 -2.57 -0.54 3.10; F13 -3.75 -1.19 2.89; F14 -2.77 0.77 2.87; F15 -2.27 -0.68 4.41; Rh(s) -1.54 -1.30 0.18; Rh(s) -1.40 1.35 0.02; Rh(s) 1.29 -1.38 0.11; Rh(s) 1.27 1.31 0.05; Rh(s) -1.35 -4.06 0.13; Rh(s) 1.34 -4.14 0.02"}, "run_times": ["a search for a fragment's poses with the learned potential PET-MAD (140 atoms): 1,197 s on 16 vCPUs (AMD EPYC).", "relaxations with a learned potential, and not DFT (140 atoms): 44 s on one shared H100.", "rev-vdW-DF2 relaxation of a slab, 5 runs (125 to 140 atoms): 209 to 953 s each on 16 vCPUs (AMD EPYC, Intel Xeon).", "a run of the DFT code that needed more memory, 2 runs (125 to 140 atoms): 345 to 912 s each on 16 vCPUs (AMD EPYC, Intel Xeon).", "rev-vdW-DF2 single point on a slab, with a search for lower electronic states, 2 runs (125 to 140 atoms): 828 to 1,073 s each on 32 vCPUs (AMD EPYC, Intel Xeon).", "r²SCAN+rVV10 single point on a slab, with a search for lower electronic states, 2 runs (125 to 140 atoms): 561 to 786 s each on 16 vCPUs (Intel Xeon).", "optB88-vdW single point on a slab, with a search for lower electronic states, 2 runs (125 to 140 atoms): 151 to 409 s each on 16 vCPUs (AMD EPYC, Intel Xeon).", "RPBE single point on a slab, with a search for lower electronic states, 2 runs (125 to 140 atoms): 161 to 285 s each on 16 vCPUs (AMD EPYC, Intel Xeon).", "rev-vdW-DF2 single point on a slab, with a search for lower electronic states (125 atoms): 210 s on 16 vCPUs (Intel Xeon).", "rev-vdW-DF2 force constants of an adsorbate by finite differences in the DFT code, 3 runs (140 atoms): 1,346 to 1,652 s each on 16 vCPUs (AMD EPYC)."]}